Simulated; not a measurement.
{"formula": "Ti6SnSb", "space_group": "Amm2", "property": "altermagnetism and spin splitting", "method": {"name": "r²SCAN", "program": "dft", "known_error": "Its classing of a given order agreed with a second analysis for all 137 antiferromagnets in our tests, so it is as sure as the calculated order and structure."}, "notes": ["The values leave out spin–orbit coupling.", "The remaining notes are on the crystal's structure and ground state.", "r²SCAN can give a metal moments that are too large, or that the real one lacks, and can choose the wrong order."], "caution": "The crystal's structure or ground state is in some doubt; see the notes after the results.", "values": {"is_altermagnet": false, "largest_spin_moment_within_a_sphere_μB": 0.77}, "structure": {"cell": {"a": 4.729, "b": 6.215, "c": 9.719}, "sites": [["Ti", "2a", 0, 0, 0], ["Ti", "2b", 0.5, 0, 0.2589], ["Ti", "4d", 0, 0.232, 0.7229], ["Ti", "4e", 0.5, 0.2341, 0.5369], ["Sn", "2a", 0, 0, 0.4591], ["Sb", "2b", 0.5, 0, 0.7993]], "relaxed_in": "r²SCAN", "starting_structure": "a calculated one from the Alexandria database"}, "ground_state": {"method": "r²SCAN", "program": "dft", "energy_above_hull_meV_per_atom": 10, "magnetic_order": "antiferromagnetic"}, "notes_on_the_results": {"notes": ["In the calculated order, spins are parallel out to 3.45 Å, and opposed in all of the Ti1–Ti2 pairs at 4.55 Å and in none of the Ti1–Ti1 pairs at 4.73 Å. An element's sites are numbered as they come in the structure. The real crystal's pattern can be another.", "It isn't an altermagnet, since a translation takes one spin's atoms to the other's, which makes the two spins' bands the same at every k-point. None of the orders that were searched is one.", "The remaining notes are on the crystal's structure and ground state.", "Another structure of this formula, one from OQMD in space group Pm-3, lies 6 meV per atom below the crystal."]}}